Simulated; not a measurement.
{"film": "amorphous Ga–Zn oxide (Ga:Zn = 1:5)", "defect": "one H in an oxygen vacancy", "series": "Single H atoms in oxygen vacancies in amorphous Ga–Zn oxide (Ga:Zn = 1:5), from site to site", "method": "Plane-wave PAW DFT in our DFT code, at the one k-point (¼, ¼, ¼) and at the film's own fixed lattice. r²SCAN found the structures, with the middle of a smooth cutoff at 330 eV in the searches and then at 540 eV. HSE06, DD-PBE0 and HISS are single points at those structures, at 510 eV. DD-PBE0 has 1/ε∞ = 0.288 of exact exchange, by the film's calculated ε∞, and HISS is a double range-separated hybrid. An even number of electrons was relaxed without spin, and then tested for a lower magnetic state in r²SCAN, but in the hybrids only at saddles with a narrow gap. \"HSE06, relaxed\" is no single point, but has each structure converged again in HSE06. At each charge DFT relaxed starting structures about the site, and for a full shell that stayed there a learned potential proposed more. The lowest form at the site was taken, which needn't be the lowest in the cell. Where hops were searched, it then settled, step by step, into any lower minimum that it reaches with its electrons kept, either over less than 0.2 eV or, if that minimum is no hop away, by a way no higher than its lowest hop. Values are for the settled form unless they say otherwise. Only forms with the H on metal were searched, and a hydroxyl beside trapped electrons may lie lower. Further electrons count as the defect's if a metal within 4.2 Å of the H has a good share of them, so their trap may be a new bond beside it. Some starts at −1 moved metals or an O by 1 to 3 Å to make room for one, and how fast such a form arises is unknown. The learned potential followed up only the first round of those starts, and only where that gave a new or lower form. A formation energy has the Fermi level at the conduction edge, counts O from ½O₂ and H from ½H₂ at rest, and has Kumagai and Oba's correction for a charge's images. A level (q/q′) is the Fermi level at which those charges tie. Levels are counted from the same method's conduction edge in the perfect cell, with its atoms at rest, so a negative one is in the gap and a positive one in the band. That edge is at Γ, from a 2×2×2 mesh. Electrons that spread over more than a quarter of the atoms are the band's, and give no value. Atoms' shares and charges, lengths and harmonic wavenumbers are r²SCAN's. A free energy adds the ideal gas and three modes for each atom that comes or goes, and no other change in the film's vibrations or edges. To see whether the glass itself had relaxed, each full shell's form was undone, with any missing O put back in the best of up to 25 holes. A form one hop away wasn't, and may include such a gain. It's the end of one of the lowest few hops, and others may end lower. In, Ga and Zn count as bonded to O within 2.65, 2.35 and 2.5 Å, and to H within 2.45, 2.2 and 2.25. A bond to O is broken or made if it passes that by 0.15 Å on both sides. Coordinates are in Å from the O, the vacant site, the H or the middle of two H.", "film's_making": "The film is modelled by 7 cubic, periodic and stoichiometric cells of 150 atoms, with no surface and no hydrogen of their own. A learned potential cooled each from a melt, at 30 K/ps from 1,900 to 700 K, at no pressure. Most compositions were cooled more slowly, but those like this one then tend to crystallise. 1 more of this film's cells was dropped for beginning to crystallise. r²SCAN relaxed the cells to zero pressure, though a cube keeps a shear stress of about 1 GPa, and aged them: it put a vacancy (neutral, and +2) or a proton at each O, or a hydride beside each metal atom, relaxed, undid that and relaxed again, and kept any form that was over 0.04 eV lower with no O–O or metal–metal bond. A wider search can still find lower ones. A sputtered or ALD film isn't made so, and its structure may differ.", "known_errors": "At 34 sites r²SCAN's search was repeated with twice the effort and another seed. Of their 60 forms, 49 kept their energy within 0.05 eV. Seven came out lower, by up to 0.4 eV (about 30% of r²SCAN's gap), and four higher, by up to 0.75. Forms in five compositions were relaxed again in cells eight times as large, in r²SCAN at the lower cutoff and with no new search. Some bare vacancies then gave their electrons to the band, and fell by 0.4 to 1.5 eV (30% of r²SCAN's gap or more), so the small cell can hold forms that a film wouldn't. They were all three neutral ones whose filled level lay within 0.3 eV of the conduction edge, three of 13 from there to 0.7, and seven of nine at +1 within 0.6, but none of 13 deeper forms. With electrons kept at the defect, 39 levels moved by 0.05 eV (root mean square; 4% of that gap), and 81 formation energies by 0.06, but 20 others, in which more than five atoms move over 0.5 Å, by 0.18 (15%). At the same structures, 16 r²SCAN levels differed in VASP by 0.04 eV, and 40 formation energies by 0.07 (root mean squares; 3 and 5% of the gap). From each method's conduction edge, 29 levels lay on average 0.57 eV higher in r²SCAN than in the RPA with G₀W₀'s edge, and 0.40 higher in HSE06 (19 and 14% of G₀W₀'s gap). DD-PBE0's and HISS's differed from the RPA's by 2 and 5% of it (root mean squares), though their gaps are 17% wider. Those tests were made before starts that rearrange the film were added at −1. With about twice the starts, that form's energy then stayed within 0.05 eV at 11 of 16 sites, fell at two, by up to 0.7 eV (about half of r²SCAN's gap), and rose at three, by up to 0.5. In cells eight times as large, 20 forms with two electrons trapped beside one H were relaxed again too. Five of the nine whose filled level lay over r²SCAN's conduction edge or within 0.3 eV of it gave them to the band, but none of 11 deeper ones. With their electrons kept, their levels moved by 0.05 eV (root mean square; 3% of r²SCAN's gap). ", "lab_check": "We found no measured thermodynamic level or formation energy of this defect in an amorphous film, so those and their trends with composition are unchecked. In crystalline ZnO, r²SCAN makes H on an O site a shallow donor, as is observed. Five of hydrogen's harmonic wavenumbers in crystalline ZnO and In₂O₃ were 5.3% from measured ones in r²SCAN (root mean square, with the stretches' anharmonicity taken out), which just misses our bar of 5%. This defect's two were 8% low and 5% high. HSE06's gap of amorphous InGaZnO₄ is 21% under measured ones, and DD-PBE0's and HISS's are 8 to 9% over.", "cell": {"atoms": "Ga12 Zn60 O78", "side_Å": 12.29, "film's_density_g/cm³": 5.27}, "site": "cell 7, site 113 (Zn5), an O that was chosen at random, apart from its cell's others, but its defect then led to a lower form of the cell, in which it needn't be a typical one", "that_O_in_the_perfect_film": {"its_metals_(and_how_many_O_each_has)": "Zn at 2.00 Å (4 O), Zn at 2.04 Å (4 O), Zn at 2.15 Å (5 O), Zn at 2.18 Å (4 O), Zn at 2.38 Å (4 O)", "Bader_charge_e": -1.28, "electron's_potential_energy_over_the_mean_at_O_eV": 0.13, "atoms_within_3.5_Å_xyz": "O 0.00 0.00 0.00; Zn -1.82 0.70 -0.43; Zn 0.78 1.11 -1.52; Zn 0.70 -1.81 0.94; Zn -0.33 -1.28 -1.73; Zn -0.38 0.74 2.22; O -0.77 2.29 -1.23; O -0.37 -2.76 -0.49; O -1.91 -0.19 -2.19; O -0.30 -1.16 2.69; Zn 0.20 3.17 0.22; O 2.60 -1.36 1.28; O 0.61 2.41 2.01; O 2.65 1.44 -1.18; Zn 3.26 0.06 0.10"}, "cell's_gap_eV": {"r²SCAN": 1.18, "HSE06": 2.38, "DD-PBE0": 3.45, "HISS": 3.25, "HSE06, relaxed": 2.39}, "calculated_static_permittivity_in_the_correction": 11.1, "charges": [{"charge": "+1", "starting_structures": "26", "hydrogen_is": "H on metal", "hydrogen": [{"nearest_O_Å": 2.487, "its_metals": "Zn at 1.64 Å (3 O), Zn at 1.79 Å (3 O)", "Bader_charge_e": -0.44}], "from_the_chosen_site_Å": 0.76, "film's_change": {"furthest_move": "O by 0.93 Å", "move_over_0.5_Å": "2 O and 1 Zn", "bonds_broken": "2 Zn–O", "bonds_made": "1 Zn–O"}, "atoms_within_3.5_Å_xyz": "H 0.00 0.00 0.00; Zn -1.25 0.50 -0.93; Zn 0.06 0.62 1.68; Zn 1.18 -2.10 0.36; O 0.24 -1.32 2.09; O -0.04 1.97 -1.79; Zn 1.43 0.85 -2.41; O 1.16 2.25 1.49; O 0.15 -2.73 -1.20; O -1.44 -0.30 -2.70; Zn 0.84 2.95 -0.34; O -2.92 1.07 -0.23; Zn 0.04 -1.53 -2.77; O -1.47 1.48 2.50; O 2.91 -1.33 0.73", "H's_wavenumbers_cm⁻¹": [1530, 874, 629], "formation_energy_eV": {"r²SCAN": 2.85, "HSE06": 2.93, "DD-PBE0": 3.39, "HISS": 3.37, "HSE06, relaxed": 2.95}, "of_which_the_images'_correction_in_r²SCAN_eV": 0.11, "to_add_for_a_free_energy_eV": {"for its O, against 0.2 bar of O₂": {"100 °C": -0.37}, "for its H, against 0.05 bar of H₂": {"100 °C": 0.3}, "note": "Those two gases can't be in equilibrium together. In H₂, water sets a far lower potential for O, which wasn't calculated."}}, {"charge": "0", "starting_structures": "6, of which 3 gave electrons to the conduction band", "hydrogen_is": "H on metal", "hydrogen": [{"nearest_O_Å": 2.491, "its_metals": "Zn at 1.63 Å (3 O), Zn at 1.71 Å (3 O)", "Bader_charge_e": -0.45}], "trapped_electrons": {"of_the_highest_filled_level": "Zn with 3 O has 19% (and gains 0.27 e), Zn with 3 O has 16% (and gains 0.22 e)", "closest_of_those_metals": "Zn–Zn at 2.51 Å, against 2.65 in the perfect film"}, "from_the_chosen_site_Å": 1.01, "film's_change": {"furthest_move": "Zn by 0.27 Å"}, "trapped_electrons'_Kohn–Sham_level_eV": {"r²SCAN": 0.2, "HSE06": -0.29, "DD-PBE0": -1.21, "HISS": -0.76, "HSE06, relaxed": -0.48}, "formation_energy_eV": {"r²SCAN": 3.61, "HSE06": 3.5, "DD-PBE0": 3.54, "HISS": 3.73, "HSE06, relaxed": 3.49}}, {"charge": "−1", "starting_structures": "61, of which 37 gave electrons to the conduction band, 3 went to another place or bonding and 3 trapped their charge elsewhere in the film", "hydrogen_is": "H on metal", "hydrogen": [{"nearest_O_Å": 2.436, "its_metals": "Zn at 1.62 Å (3 O), Zn at 1.66 Å (3 O)", "Bader_charge_e": -0.45}], "trapped_electrons": {"of_the_highest_filled_level": "Zn with 3 O has 18% (and gains 0.45 e), Zn with 3 O has 18% (and gains 0.45 e)", "closest_of_those_metals": "Zn–Zn at 2.32 Å, against 2.65 in the perfect film"}, "from_the_chosen_site_Å": 1.27, "film's_change": {"furthest_move": "Zn by 0.44 Å", "bonds_broken": "1 Zn–O"}, "atoms_within_3.5_Å_xyz": "H 0.00 0.00 0.00; Zn -0.89 0.62 -1.20; Zn 0.37 0.67 1.48; O 0.71 -1.30 1.94; Zn 1.69 -2.13 0.24; O -2.61 1.17 -0.50; O 0.26 2.11 -2.00; Zn 0.96 -1.27 -2.46; O -1.15 1.57 2.26; O 1.54 2.27 1.26; O -0.99 -0.32 -2.89; O 0.67 -2.80 -1.29; Zn -2.70 0.78 1.46; O -2.57 -1.18 1.45; Zn -1.09 -2.13 2.12; Zn 1.79 0.90 -2.54; Zn 1.24 2.99 -0.57", "H's_wavenumbers_cm⁻¹": [1782, 988, 444], "trapped_electrons'_Kohn–Sham_level_eV": {"r²SCAN": 0.39, "HSE06": -0.03, "DD-PBE0": -0.88, "HISS": -0.33, "HSE06, relaxed": -0.26}, "formation_energy_eV": {"r²SCAN": 4.19, "HSE06": 3.86, "DD-PBE0": 3.48, "HISS": 3.83, "HSE06, relaxed": 3.81}, "of_which_the_images'_correction_in_r²SCAN_eV": 0.11, "to_add_for_a_free_energy_eV": {"for its O, against 0.2 bar of O₂": {"100 °C": -0.37}, "for its H, against 0.05 bar of H₂": {"100 °C": 0.31}, "note": "Those two gases can't be in equilibrium together. In H₂, water sets a far lower potential for O, which wasn't calculated."}}], "level_(+1/−1)_from_the_conduction_edge_eV": {"r²SCAN": 0.67, "HSE06": 0.46, "DD-PBE0": 0.05, "HISS": 0.23, "HSE06, relaxed": 0.43}, "stable_charge_at_the_conduction_edge,_before_any_hop": {"r²SCAN": "+1", "HSE06": "+1", "DD-PBE0": "+1", "HISS": "+1", "HSE06, relaxed": "+1"}, "those_methods_agree_on_it": true, "formation_energy_of_this_site's_vacancy_with_no_H,_before_any_settling_elsewhere,_by_charge_eV": {"+2": {"r²SCAN": 3.43, "HSE06": 3.8, "DD-PBE0": 4.72, "HISS": 4.66, "HSE06, relaxed": 3.84}, "0": {"r²SCAN": 3.67, "HSE06": 3.52, "DD-PBE0": 3.6, "HISS": 3.9, "HSE06, relaxed": 3.51}}, "energy_of_filling_it_from_H₂,_for_each_H,_with_electrons_at_the_conduction_edge_eV": {"from charge 0 to +1": {"r²SCAN": -0.81, "HSE06": -0.58, "DD-PBE0": -0.21, "HISS": -0.53, "HSE06, relaxed": -0.57}, "from charge +2 to +1": {"r²SCAN": -0.58, "HSE06": -0.87, "DD-PBE0": -1.33, "HISS": -1.29, "HSE06, relaxed": -0.89}}, "notes": ["Adding this defect and undoing it lowered the cell by 0.94 eV in r²SCAN, so the search began again from the lower cell, in which the chosen O may have moved, and all values are counted from that.", "At charge 0, in r²SCAN, HSE06 and relaxed HSE06, the highest filled level lies over the conduction edge or within 0.6 eV of it, so in a larger cell the band may take its electrons.", "At charge −1, in r²SCAN, HSE06 and relaxed HSE06, the highest filled level lies over the conduction edge or within 0.3 eV of it, so in a larger cell the band may take its electrons."], "note_on_the_runs": "A run of rough relaxations has up to four, with the time of all and the steps of the longest.", "run_times": ["rough r²SCAN relaxations of a search, in our DFT code, 141 runs (150 atoms): 49 to 2,415 s each on 4 vCPUs (AMD EPYC, AMD EPYC 9755, Intel Xeon).", "relaxations with a learned potential, and not DFT, 5 runs (150 atoms): 4 to 7 s each on one shared H100.", "r²SCAN relaxation and single point, in our DFT code, 5 runs (150 atoms): 143 to 372 s each on 8 vCPUs (AMD EPYC).", "single points in HSE06, DD-PBE0, HISS, with the search for lower states, in our DFT code, 3 runs (150 atoms): 36 to 116 s each on one H100.", "HSE06 relaxation and single point, in our DFT code, 3 runs (150 atoms): 20 to 54 s each on one H100.", "r²SCAN force constants by finite differences, in our DFT code, 3 runs (150 atoms): 125 to 345 s each on 8 vCPUs (AMD EPYC, AMD EPYC 9755, Intel Xeon).", "the molecule O₂ in each method, in our DFT code (2 atoms): 270 s on 8 vCPUs (AMD EPYC).", "the molecule H₂ in each method, in our DFT code (2 atoms): 46 s on one H200.", "rough r²SCAN relaxations of a search, in our DFT code (150 atoms): 8 s on one H200.", "single points in HSE06, DD-PBE0, HISS, with the search for lower states, in our DFT code (150 atoms): 894 s on 16 vCPUs (Intel Xeon 6975P-C).", "HSE06 relaxation and single point, in our DFT code (150 atoms): 813 s on 16 vCPUs (AMD EPYC 9755).", "single points in r²SCAN, HSE06, DD-PBE0, HISS, with the search for lower states, in our DFT code (150 atoms): 6,872 s on 16 vCPUs (AMD EPYC 9755).", "single points in HSE06, with the search for lower states, in our DFT code (150 atoms): 36 s on one H100.", "r²SCAN relaxation and single point, in our DFT code (150 atoms): 10 s on one H200."]}